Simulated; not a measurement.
{"formula": "LaPuH2Cl4", "space_group": "P-6m2", "property": "Bader charges", "method": {"name": "r²SCAN+rVV10, with Bader's analysis of the density", "program": "our DFT code", "known_error": "In our tests on over 100 crystals, our DFT code's and VASP's mean charges of an element differed by 0.01 e in the median, and by about 0.3 e at most, in perchlorates, where our DFT code's match a calculation with all the electrons."}, "notes": ["A Bader charge is not an oxidation state: in a salt it's usually smaller, and in an alloy it also counts how the atoms share the space.", "Our own script averages the atoms' charges, and gives any maximum of the density on a bond between two like atoms of a non-metal or metalloid to those atoms.", "The values leave out spin–orbit coupling.", "The remaining notes are on the crystal's structure and ground state.", "A partly filled 5f shell has several states in r²SCAN, and a calculation can end in one that is up to 0.1 eV per atom above the lowest, with another gap and another ranking of the magnetic orders.", "r²SCAN puts the filled 5f levels of plutonium too high and the empty ones too low, so the real gap may be much wider than r²SCAN's, as it was by 1.5 to 2 eV in our tests of three dioxides.", "With spin–orbit coupling a gap in r²SCAN+rVV10 is usually too narrow, so it needn't be nearer the real one than the gap without.", "r²SCAN+rVV10 can choose the wrong magnetic order, or give one to a crystal that really has none."], "caution": "The crystal's structure or ground state is in some doubt; see the notes after the results.", "structure": {"cell": {"a": 3.959, "c": 12.826}, "sites": [["La", "1a", 0, 0, 0], ["Pu", "1b", 0, 0, 0.5], ["H", "1c", "1/3", "2/3", 0], ["H", "1f", "2/3", "1/3", 0.5], ["Cl", "2h", "1/3", "2/3", 0.3652], ["Cl", "2i", "2/3", "1/3", 0.1408]], "relaxed_in": "r²SCAN+rVV10", "starting_structure": "a calculated one from the Open Quantum Materials Database"}, "values": {"mean_charges_e": {"La": 1.99, "Pu": 1.95, "H": -0.57, "Cl": -0.7}, "mean_basin_volumes_Å3": {"La": 19.2, "Pu": 19.3, "H": 7.6, "Cl": 30.0}}, "ground_state": {"method": "r²SCAN+rVV10", "program": "our DFT code", "energy_above_hull_meV_per_atom": 40, "magnetic_order": "antiferromagnetic", "kind_of_order_is_decided_in_this_method": false}, "notes_on_the_results": {"notes": ["The remaining notes are on the crystal's structure and ground state.", "The ground state's moments on plutonium are the spins alone, without the orbital moments that spin–orbit coupling brings. The real moments on plutonium, and their order, may be quite different, or they may vanish.", "The magnetic order is undecided, since the states that were compared may fill their orbitals differently."]}, "run_times": {"this_property": ["Our DFT code, r²SCAN+rVV10 single point with Bader charges (32 atoms, 144 k-points, spin-polarised): 4.9 min on 16 vCPUs (Intel Xeon)."]}}